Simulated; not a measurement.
{"formula": "La2Ir3CuSn4", "space_group": "P-4m2", "property": "Bader charges", "method": {"name": "r²SCAN, with Bader's analysis of the density", "program": "our DFT code", "known_error": "In our tests on over 100 crystals, our DFT code's and VASP's mean charges of an element differed by 0.01 e in the median, and by about 0.3 e at most, in perchlorates, where our DFT code's match a calculation with all the electrons."}, "notes": ["Sites are numbered by element in the order of the structure's list, and are given only where an element's atoms differ by 0.05 e or more.", "A Bader charge is not an oxidation state: in a salt it's usually smaller, and in an alloy it also counts how the atoms share the space.", "Our own script averages the atoms' charges, and gives any maximum of the density on a bond between two like atoms of a non-metal or metalloid to those atoms.", "Electrons between the atoms, as in an electride, count as an atom's unless the density has a maximum there.", "The values leave out spin–orbit coupling."], "structure": {"cell": {"a": 4.534, "c": 10.713}, "sites": [["La", "2g", 0, 0.5, 0.2494], ["Ir", "1a", 0, 0, 0], ["Ir", "2g", 0, 0.5, 0.6311], ["Cu", "1b", 0.5, 0.5, 0], ["Sn", "1c", 0.5, 0.5, 0.5], ["Sn", "1d", 0, 0, 0.5], ["Sn", "2g", 0, 0.5, 0.8733]], "relaxed_in": "r²SCAN", "starting_structure": "a calculated one from the Alexandria database"}, "values": {"mean_charges_e": {"La": 1.63, "Ir": -1.48, "Cu": -0.2, "Sn": 0.34}, "charges_of_unlike_sites_e": {"Ir1": -1.28, "Ir2": -1.57, "Sn1": 0.49, "Sn2": 0.48, "Sn3": 0.2}, "mean_basin_volumes_Å3": {"La": 22.5, "Ir": 26.1, "Cu": 16.4, "Sn": 20.2}}, "ground_state": {"method": "r²SCAN", "program": "our DFT code", "energy_above_hull_meV_per_atom": 36, "magnetic_order": "none"}, "run_times": {"this_property": ["Our DFT code, r²SCAN single point with Bader charges (10 atoms, 384 k-points): 42 s on 4 vCPUs (AMD EPYC)."]}}